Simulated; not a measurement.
{"material": "P4/mcc NbTe₄(100) on I4/mmm WSi₂(001)", "family": "joints between two conductors", "design": {"substrate": "WSi2", "film": "NbTe4", "fit": 1}, "method": "One abrupt interface between two stoichiometric slabs in vacuum, at 0 K, with the film strained to the substrate. Indices are on the axes of each space group's standard setting. Each crystal was relaxed beforehand in r²SCAN+rVV10 in VASP. The learned potential PET-MAD ranked its faces and endings, and with D3 chose the arrangement, and but for magnetic metals and some other magnets set the film's thinning and inner displacements and each slab's far face, which DFT holds as they are. r²SCAN+rVV10 in our DFT code (PAW, 480 eV, dipole correction) relaxed up to 6 Å on each side of the interface, and the same atoms of each slab alone, for up to three pairs of endings. The values are those of the pair with the highest work of separation less the cost of its two cuts, which is the potential's less what the bare slabs gain in DFT.", "check_against_measurements": {"summary": "The works were compared with published values for 30 pairs. The 6 pairs of solid elements, whose values rest on estimated surface energies, were 0.27 J/m² off (root mean square), but the 24 of a metal on a carbide, nitride or boride, mostly measured as liquid drops and then raised by 28% (the median by which the solid metals' calculated surface energies exceed their liquids' measured surface tensions), were 1.3 J/m² too high on average, and their differences hardly beat predicting none (1.15 against 1.26 J/m²). The work functions of 41 faces, nearly all of elements, were 0.31 eV off, and 0.11 eV too low on average. Works between other compounds, and the distance, are unchecked. About a fifth of the library was added after this comparison: most of its magnets, ordered alloys and semimetals, every crystal of over 24 atoms, and those with Pr, Nd or a noble gas.", "properties": {"work of separation": {"bar": "missed, with an error in a change of 1.18 J/m², against a bar of 0.45 and 1.44 for predicting no change", "least_change_taken_as_resolved": "1.45 J/m²"}, "contact potential": {"bar": "missed, with an error in a change of 0.41 eV, against a bar of 0.30 and 0.82 for predicting no change", "least_change_taken_as_resolved": "0.45 eV"}}}, "warnings": ["Nothing tests how far the two crystals would react in time, or whether this interface could be grown. Other faces, endings or oxygen contents can give very different values."], "substrate": {"formula": "WSi2", "space_group": "I4/mmm", "lattice_lengths_A": [3.204, 3.204, 7.795], "face": "(001)", "cells_in_the_ending": 1, "outer_planes_before_relaxing": "Si, W at 1.3 Å, Si at 2.6 Å", "on_the_relaxed_bare_face": "each element's outermost atom lies at a depth of 0.0 Å for Si and 1.2 Å for W", "bare_work_function_eV": 4.58}, "film": {"formula": "NbTe4", "space_group": "P4/mcc", "lattice_lengths_A": [6.55, 6.55, 6.895], "face": "(100)", "cells_in_the_ending": 1, "outer_planes_before_relaxing": "Te₂, Te₂ at 1.2 Å, Nb₂ at 2.1 Å", "on_the_relaxed_bare_face": "each element's outermost atom lies at a depth of 0.0 Å for Te and 2.2 Å for Nb", "note": "The lattice lengths are the unstrained crystal's, and the bare levels the strained film's.", "bare_work_function_eV": 4.64}, "fit": "2 cells of NbTe₄(100) on 9 of WSi₂(001), with [01-1] along [100], in 92.4 Å² and 121 atoms; the film is strained by +3.8% and −1.4% in the plane and −0.2% along its normal", "values": {"work_of_separation_J_per_m2": 0.93, "shortest_distance_across_A": 2.55, "contact_potential_eV": 0.06}, "standard_errors": {}, "definitions": {"work_of_separation_J_per_m2": "The energy to part the interface into two relaxed slabs, with the film still strained.", "shortest_distance_across_A": "The shortest distance between an atom of the substrate and one of the film.", "contact_potential_eV": "The film's work function less the substrate's, on the bare faces that join."}, "search": ["the learned potential PET-MAD, with D3's dispersion, relaxed 32 placings, and has a work of separation of 0.95 J/m² for this one", "WSi₂ ends, before relaxing and in one cell of its face, in Si, W at 1.3 Å, Si at 2.6 Å", "NbTe₄ ends, before relaxing and in one cell of its face, in Te₂, Te₂ at 1.2 Å, Nb₂ at 2.1 Å"], "other_endings": [], "bonding": "shortest distance across 2.55 Å (Te–Si, the film's atom first); contacts within 1.17 times their covalent radii and 0.7 Å of both atoms' shortest: Te–Si 6.5 per nm² at 2.55–2.73 Å, Te–W 1.1 per nm² at 3.27 Å", "structure": {"cell_A": [[9.611, 0.0, 0.0], [0.0, 9.611, 0.0], [0.0, 0.0, 38.4]], "symbols": "Si W Si Si W Si Si W Si Si W Si Si W Si Si W Si Si W Si Si W Si Si W Si Si W Si Si W Si Si W Si Si W Si Si W Si Si W Si Si W Si Si W Si Si W Si Si W Si Si W Si Si W Si Si W Si Si W Si Si W Si Si W Si Si W Si Si W Si Te Te Te Te Nb Nb Te Te Te Te Te Te Te Te Nb Nb Te Te Te Te Te Te Te Te Nb Nb Te Te Te Te Te Te Te Te Nb Nb Te Te Te Te", "substrate_atoms": 81, "positions_from_the_learned_potential_A": [[1.61, 1.6, 7.61], [0.0, 9.61, 8.89], [1.61, 1.6, 10.14], [0.0, 9.61, 11.44], [1.6, 1.6, 12.73], [0.0, 9.61, 14.02], [1.6, 1.61, 15.31], [0.0, 9.61, 16.6], [1.63, 1.59, 17.84], [1.61, 4.8, 7.61], [0.0, 3.2, 8.89], [1.61, 4.8, 10.14], [0.0, 3.2, 11.44], [1.6, 4.81, 12.73], [0.0, 3.2, 14.02], [1.61, 4.81, 15.3], [0.01, 3.21, 16.6], [1.58, 4.78, 17.84], [1.61, 8.01, 7.61], [0.0, 6.41, 8.89], [1.61, 8.01, 10.14], [0.0, 6.41, 11.44], [1.6, 8.01, 12.73], [0.0, 6.41, 14.01], [1.61, 8.01, 15.33], [0.01, 6.4, 16.54], [1.59, 7.99, 17.87], [4.81, 1.6, 7.61], [3.21, 9.61, 8.89], [4.81, 1.6, 10.14], [3.2, 9.61, 11.44], [4.81, 1.6, 12.73], [3.21, 9.61, 14.02], [4.81, 1.59, 15.32], [3.21, 9.61, 16.58], [4.78, 1.68, 17.84], [4.81, 4.8, 7.61], [3.21, 3.2, 8.89], [4.81, 4.8, 10.14], [3.2, 3.2, 11.44], [4.81, 4.81, 12.73], [3.21, 3.2, 14.01], [4.81, 4.81, 15.33], [3.19, 3.22, 16.54], [4.79, 4.79, 17.87], [4.81, 8.01, 7.61], [3.21, 6.41, 8.89], [4.81, 8.01, 10.14], [3.2, 6.41, 11.44], [4.81, 8.01, 12.73], [3.21, 6.41, 14.02], [4.81, 8.01, 15.33], [3.2, 6.4, 16.57], [4.79, 7.99, 17.89], [8.01, 1.6, 7.61], [6.41, 9.61, 8.89], [8.01, 1.6, 10.14], [6.41, 9.61, 11.44], [8.01, 1.6, 12.73], [6.41, 9.61, 14.03], [8.01, 1.6, 15.33], [6.41, 0.0, 16.63], [8.05, 1.64, 17.84], [8.01, 4.8, 7.61], [6.41, 3.2, 8.89], [8.01, 4.8, 10.14], [6.41, 3.2, 11.44], [8.01, 4.81, 12.73], [6.41, 3.2, 14.02], [8.02, 4.8, 15.32], [6.41, 3.21, 16.6], [8.0, 4.83, 17.84], [8.01, 8.01, 7.61], [6.41, 6.41, 8.89], [8.01, 8.01, 10.14], [6.41, 6.41, 11.44], [8.01, 8.01, 12.73], [6.41, 6.41, 14.02], [8.0, 8.01, 15.32], [6.4, 6.41, 16.58], [8.09, 7.98, 17.84], [4.38, 2.76, 30.79], [1.12, 4.31, 30.79], [7.28, 5.66, 29.69], [7.83, 1.41, 29.69], [2.75, 3.53, 28.57], [0.35, 5.94, 28.57], [5.51, 3.89, 27.74], [9.61, 3.18, 27.74], [8.02, 6.41, 26.46], [7.09, 0.66, 26.46], [4.65, 3.0, 24.36], [0.87, 4.06, 24.37], [7.25, 5.62, 23.11], [7.89, 1.47, 23.06], [2.79, 3.59, 22.24], [0.41, 5.98, 22.24], [5.51, 3.9, 21.24], [0.1, 3.29, 21.22], [8.21, 6.56, 20.03], [6.92, 0.5, 19.95], [9.19, 7.56, 30.79], [5.93, 9.11, 30.79], [2.48, 0.85, 29.69], [3.03, 6.21, 29.69], [7.56, 8.34, 28.57], [5.16, 1.13, 28.57], [0.7, 8.69, 27.74], [4.8, 7.99, 27.74], [3.22, 1.6, 26.46], [2.28, 5.47, 26.46], [9.41, 7.85, 24.36], [5.67, 8.86, 24.31], [2.42, 0.83, 23.11], [3.11, 6.3, 23.18], [7.55, 8.37, 22.2], [5.17, 1.14, 22.2], [0.7, 8.7, 21.23], [4.85, 8.04, 21.11], [3.36, 1.8, 20.03], [2.34, 5.53, 20.16]], "relaxed_positions_A": [[1.61, 1.6, 7.61], [0.0, 9.61, 8.89], [1.61, 1.6, 10.14], [0.0, 9.61, 11.44], [1.6, 1.6, 12.73], [0.0, 9.61, 14.03], [1.61, 1.61, 15.33], [-0.02, 9.63, 16.63], [1.58, 1.59, 17.85], [1.61, 4.8, 7.61], [0.0, 3.2, 8.89], [1.61, 4.8, 10.14], [0.0, 3.2, 11.44], [1.6, 4.81, 12.73], [-0.0, 3.2, 14.02], [1.61, 4.81, 15.3], [0.02, 3.22, 16.6], [1.58, 4.78, 17.83], [1.61, 8.01, 7.61], [0.0, 6.41, 8.89], [1.61, 8.01, 10.14], [0.0, 6.41, 11.44], [1.6, 8.01, 12.73], [0.0, 6.41, 14.02], [1.6, 8.0, 15.35], [0.01, 6.4, 16.6], [1.6, 8.03, 17.91], [4.81, 1.6, 7.61], [3.21, 9.61, 8.89], [4.81, 1.6, 10.14], [3.2, 9.61, 11.44], [4.81, 1.6, 12.73], [3.2, 9.61, 14.03], [4.81, 1.59, 15.33], [3.2, 9.6, 16.61], [4.78, 1.67, 17.84], [4.81, 4.8, 7.61], [3.21, 3.2, 8.89], [4.81, 4.8, 10.14], [3.2, 3.2, 11.44], [4.81, 4.81, 12.73], [3.21, 3.2, 14.02], [4.8, 4.81, 15.35], [3.19, 3.21, 16.6], [4.82, 4.8, 17.91], [4.81, 8.01, 7.61], [3.21, 6.41, 8.89], [4.81, 8.01, 10.14], [3.2, 6.41, 11.44], [4.81, 8.01, 12.73], [3.21, 6.41, 14.03], [4.82, 8.02, 15.35], [3.19, 6.4, 16.57], [4.77, 7.97, 17.9], [8.01, 1.6, 7.61], [6.41, 9.61, 8.89], [8.01, 1.6, 10.14], [6.41, 9.61, 11.44], [8.01, 1.6, 12.73], [6.41, 9.61, 14.04], [8.0, 1.59, 15.34], [6.41, 0.0, 16.72], [8.08, 1.67, 17.88], [8.01, 4.8, 7.61], [6.41, 3.2, 8.89], [8.01, 4.8, 10.14], [6.41, 3.2, 11.44], [8.01, 4.81, 12.73], [6.41, 3.21, 14.03], [8.02, 4.81, 15.33], [6.43, 3.19, 16.63], [7.99, 4.78, 17.85], [8.01, 8.01, 7.61], [6.41, 6.41, 8.89], [8.01, 8.01, 10.14], [6.41, 6.41, 11.44], [8.01, 8.01, 12.73], [6.4, 6.4, 14.03], [7.99, 8.02, 15.33], [6.4, 6.41, 16.61], [8.08, 7.98, 17.84], [4.4, 2.78, 30.86], [1.14, 4.33, 30.86], [7.31, 5.69, 29.77], [7.85, 1.43, 29.77], [2.77, 3.56, 28.65], [0.37, 5.96, 28.65], [5.53, 3.91, 27.82], [9.63, 3.21, 27.81], [8.05, 6.44, 26.53], [7.11, 0.69, 26.53], [4.64, 2.99, 24.37], [0.91, 4.1, 24.41], [7.25, 5.68, 23.13], [7.91, 1.49, 23.11], [2.78, 3.58, 22.25], [0.38, 5.98, 22.25], [5.51, 3.87, 21.28], [0.07, 3.26, 21.3], [8.2, 6.49, 19.98], [6.91, 0.5, 19.91], [9.21, 7.59, 30.86], [5.95, 9.14, 30.86], [2.5, 0.88, 29.77], [3.05, 6.24, 29.77], [7.58, 8.36, 28.65], [5.18, 1.16, 28.65], [0.72, 8.72, 27.82], [4.82, 8.01, 27.81], [3.24, 1.63, 26.53], [2.3, 5.5, 26.53], [9.4, 7.84, 24.37], [5.72, 8.92, 24.35], [2.48, 0.84, 23.13], [3.09, 6.29, 23.16], [7.54, 8.43, 22.21], [5.23, 1.13, 22.21], [0.67, 8.71, 21.28], [4.84, 8.04, 21.14], [3.29, 1.78, 19.98], [2.32, 5.51, 20.15]], "largest_force_eV_per_A": 0.062}, "run_times": ["structure search with the learned potential PET-MAD and D3 (121 atoms): 141 s on 16 vCPUs (AMD EPYC).", "r²SCAN+rVV10 relaxation of a slab in our DFT code, 3 runs (40 to 121 atoms): 28 to 248 s each on 16 vCPUs (AMD EPYC, Intel Xeon).", "r²SCAN+rVV10 single point of a slab in our DFT code, 3 runs (40 to 121 atoms): 49 to 182 s each on 16 vCPUs (AMD EPYC)."]}